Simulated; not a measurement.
{"formula": "Ti2MnNiIr2Ga2", "space_group": "P-4m2", "property": "optical response and colour of a metal", "method": {"name": "r²SCAN", "program": "dft", "known_error": "In our tests on 21 metals, its reflectance near 633 nm missed the measured one by 4 percentage points in the median, but by 19 to 28 in copper, TiN and AuAl₂, and in an earlier test by 38 in VN."}, "notes": ["The spectrum is that of independent particles, without local fields or spin–orbit coupling. The free electrons' damping isn't calculated, but taken as 0.1 eV. The transitions between bands are smeared by 0.1 eV, and their lifetimes, which would smooth peaks and dips, are left out.", "A reflectance is a flat surface's at normal incidence, and the colour is that of its mirror reflection in daylight. They and ε are means over polarisations. The film is free-standing and has that mean ε, and the sunlight is AM1.5G. The sphere is far smaller than the wavelength, and a value for a range is a mean over photon energy.", "These are the figures of the magnetic order that is given, and can change much with that order. The plasma energy and colour can be far off if the moments are false.", "The lowest plasmon is taken as the first energy at which ε₁ rises through zero with an ε₂ under 2, or under 5 if that zero is sharp. The strongest peak of energy loss can lie far higher. Over 8 eV ε₁ often grazes zero, so the plasmon can be many eV wide, and another zero could have counted. Its energy hasn't been tested against measurement.", "The remaining notes are on the crystal's structure and ground state.", "r²SCAN can give a metal moments that are too large, or that the real one lacks, and can choose the wrong order."], "caution": "The crystal's structure or ground state is in some doubt; see the notes after the results.", "values": {"unscreened_plasma_energy_of_free_electrons_eV": 2.32, "least_unscreened_plasma_energy_over_polarisations_eV": 1.68, "polarisation_of_plasmon_and_onset": "along c", "lowest_plasmon_eV": 16.67, "interband_onset_eV": null, "reflectance_percent": {"450 nm": 52, "550 nm": 51, "633 nm": 52, "650 nm": 53}, "permittivity_at_633_nm": {"ε1": 11, "ε2": 24}, "interband_ε2": {"0.5 eV": 41, "0.75 eV": 31, "1 eV": 29, "1.25 eV": 22, "1.5 eV": 24, "2 eV": 24, "3 eV": 21, "5 eV": 13}, "colour_CIELAB": {"L*": 77, "a*": 1, "b*": 0, "C*": 1}, "sunlight_absorbed_by_an_opaque_piece_percent": 47, "daylight_through_a_10_nm_film_percent": 19, "width_of_hyperbolic_range_eV": 0.0, "absorption_of_a_small_sphere_in_water_um2_per_um3": {"400 to 700 nm": 9.6, "700 to 1350 nm": 3.5}, "mean_interband_ε2_from_800_to_2500_nm": 28}, "structure": {"cell": {"a": 4.011, "c": 6.924}, "sites": [["Ti", "2g", 0, 0.5, 0.2606], ["Mn", "1a", 0, 0, 0], ["Ni", "1c", 0.5, 0.5, 0.5], ["Ir", "1b", 0.5, 0.5, 0], ["Ir", "1d", 0, 0, 0.5], ["Ga", "2g", 0, 0.5, 0.7435]], "relaxed_in": "r²SCAN", "starting_structure": "a calculated one from the Open Quantum Materials Database"}, "ground_state": {"method": "r²SCAN", "program": "dft", "energy_above_hull_meV_per_atom": 44, "magnetic_order": "ferrimagnetic"}, "notes_on_the_results": {"notes": ["The free electrons' plasma energy is 2.32 eV (1.7 across c and 3.2 along c). The plasmon is given for light polarised along c, where the crystal conducts best. That polarisation's ε₁ first rises through zero at 0.60 eV, but with an ε₂ of 52 that is too damped to count as a plasmon. The lowest zero that is sharp, or has little loss, is the plasmon at 16.67 eV.", "For light polarised along c, the ε₂ of the transitions between bands is already over 1 at 0.3 eV, the lowest energy that is looked at, so no onset is given. A clear window, in which it stays under 1 just above the plasmon, is looked for only where the plasmon lies under 5 eV.", "The absorption of a small sphere of it in water has no strong, clear peak between 0.5 and 5 eV, but rises to 42 μm² per μm³ by 5 eV. The sphere's plasmon needs ε₁ near −3.5 and a small ε₂.", "From 3.52 eV to 3.99 eV, ε₁ is negative for one polarisation and positive for another, and that is the widest of several such stretches. But to count as hyperbolic it has to be larger in size than ε₂ in both, and no such range is 0.05 eV wide. Within that stretch it comes nearest at 3.80 eV, where ε is 0.78 + 17i across c and −0.67 + 17i along c.", "The remaining notes are on the crystal's structure and ground state.", "The crystal's relaxation moved far from the starting structure."]}, "run_times": {"this_property": ["r²SCAN single point with independent-particle optics (8 atoms, 720 k-points, 65 empty bands, k·p interpolation between the k-points, spin-polarised): 91 min on 4 vCPUs (AMD EPYC)."]}}